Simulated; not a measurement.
{"formula": "KInCl2", "space_group": "P4/mmm", "property": "effective masses", "method": {"name": "r²SCAN+rVV10 without spin–orbit coupling or phonons, as the bare bands' conductivity masses, averaged over each edge's carriers at 300 K", "program": "The DFT code and BoltzTraP2 26.3.1", "known_error": "In our tests against HSE06 with spin–orbit coupling, r²SCAN's mean masses were 8% off for the electrons of 12 semiconductors and 13% off for the holes of nine, which were mostly too light."}, "notes": ["A carrier's mass is the harmonic mean over directions.", "The distance to the next band is the least at one k-point, among the states within 0.1 eV of the edge.", "Spin–orbit coupling on its heavy atoms can change the masses markedly.", "The remaining notes are on the crystal's structure and ground state.", "The gap of a halide in r²SCAN+rVV10 is typically 25 to 35% too narrow, by our tests."], "caution": "The crystal's structure or ground state is in some doubt; see the notes after the results.", "values": {"electron_mass_mₑ": 0.35, "electron_masses_by_direction_mₑ": {"in the ab plane": 0.26, "along c": 1.4}, "electron_density_of_states_mass_mₑ": 0.72, "effective_density_of_conduction_states_at_300_K_per_cm3": 1.5e+19, "conduction_bottom_at": "R", "distance_to_the_next_conduction_band_eV": 0.59, "hole_mass_mₑ": 0.33, "hole_masses_by_direction_mₑ": {"in the ab plane": 0.33, "along c": 0.32}, "hole_density_of_states_mass_mₑ": 0.5, "effective_density_of_valence_states_at_300_K_per_cm3": 8.9e+18, "valence_top_at": "R", "distance_to_the_next_valence_band_eV": "over 3"}, "structure": {"cell": {"a": 4.44, "c": 6.266}, "sites": [["K", "1a", 0, 0, 0], ["In", "1d", 0.5, 0.5, 0.5], ["Cl", "1b", 0, 0, 0.5], ["Cl", "1c", 0.5, 0.5, 0]], "relaxed_in": "r²SCAN+rVV10", "starting_structure": "a calculated one from the Alexandria database"}, "ground_state": {"method": "r²SCAN+rVV10", "program": "dft", "energy_above_hull_meV_per_atom": 76, "magnetic_order": "none"}, "notes_on_the_results": {"notes": ["Holes, whose edge lies at R: 0.33 mₑ in the ab plane and 0.32 along c, with a harmonic mean of 0.33. Their density-of-states mass, with all bands and valleys, is 0.50 mₑ. At the edge's own wavevector, the next band lies 3.28 eV lower. Among the states within 0.1 eV of the edge, that vertical distance falls to about 3.18 eV.", "The remaining notes are on the crystal's structure and ground state.", "Another structure of this formula, one from Alexandria in space group P4/nmm, lies 9 meV per atom below the crystal."]}, "run_times": {"this_property": ["r²SCAN+rVV10 single point with band energies, 6 runs (4 atoms, 72 k-points): from 7 s (bands at 190 k-points) to 24 s (bands at 320 k-points) on 4 vCPUs (Intel Xeon), summing to 79 s.", "BoltzTraP2, band interpolation and Boltzmann transport (4 atoms, 2 bands, 507 irreducible k-points): 17 s on 4 vCPUs (AMD EPYC).", "Together these used 6.4 vCPU-minutes."]}}